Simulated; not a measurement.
{"formula": "SmYb4O(BO3)3", "space_group": "Cm", "property": "relaxed structure and formation energy", "method": {"name": "r²SCAN", "program": "our DFT code", "known_error": "On compounds of trivalent lanthanides with 4f in the core in our tests, it missed measured volumes by 1.5% and five formation enthalpies by 0.1 eV per atom on average. Its competing phases and elements may have used any of our builds. Put on one zero, their energies agreed within 0.13 meV per atom in nine of ten, but about one magnetic run in fifty ended in another state."}, "notes": ["The values with spin–orbit coupling rest on a further run, with no atom moved. All the others leave it out. In our tests on six compounds, our DFT code and VASP differed by 0.01 eV per atom on average in the coupling's effect on the formation energy.", "The hull is built from a list of measured and predicted phases of these elements, in the same method. Most of those were relaxed by a learned potential and then loosely by DFT, which in a few left the potential's cell as it was.", "A label such as Yb1 counts that element's sites, in the structure's order.", "Our list of phases has no other structure of this formula, so none was compared.", "Sm is calculated as trivalent, with its 4f electrons held in the core, so their moment and levels are left out. Its PAW file is pslibrary's, regenerated with an added f projector that was set by agreement with VASP.", "Its values with spin–orbit coupling are our DFT code's without it, plus the changes that VASP finds in r²SCAN, since our DFT code can't add it with our PAW files that hold 4f electrons in the core."], "caution": "Some of these results are doubtful; see the notes after them.", "values": {"formation_energy_eV_per_atom": -3.136, "energy_above_hull_meV_per_atom": 49, "band_gap_eV": 0.07, "gap_is_direct": true, "least_direct_gap_eV": 0.07, "density_g_per_cm3": 7.5, "volume_Å3_per_atom": 12.74, "magnetic_order_without_the_4f_moments_of_Sm": "none", "formation_energy_with_spin_orbit_eV_per_atom": -3.119, "band_gap_with_spin_orbit_eV": 0.0, "dimensions_of_bonding": 3, "is_polar": true, "nearest_neighbours_Å": {"B–O": 1.38, "Sm–O": 2.29, "Yb–O": 2.29}, "neighbours": {"Sm": "6 O at 2.29 to 2.45 Å [SmO₆ octahedron, angles 77 to 104°; 2 more O at 3.23 Å]", "Yb1": "6 O at 2.29 to 2.40 Å [YbO₆ octahedron, angles 79 to 101°]", "Yb2": "7 O at 2.34 to 2.83 Å [1 more O at 2.95 Å]", "B1 and B2": "3 O at 1.38 to 1.39 Å", "O1": "1 B at 1.38 Å and 2 Sm at 2.38 and 2.45 Å", "O2": "2 Sm at 2.29 and 2.30 Å and 2 Yb at 2.29 Å", "O3": "1 B at 1.39 Å, 2 Yb at 2.35 and 2.36 Å and 1 Sm at 2.41 Å", "O4 and O5": "1 B at 1.38 Å and 3 Yb at 2.34 to 2.46 Å", "O6": "1 B at 1.38 Å and 4 Yb at 2.37 to 2.83 Å"}, "shortest_distances_of_other_pairs_Å": {"Yb–B": 2.77, "Yb–Yb": 3.56, "Sm–Sm": 3.61, "Sm–Yb": 3.79}, "lowest_mixture_of_other_formulas": [{"formula": "Yb5O(BO3)3", "space_group": "Cm", "share_of_atoms": 0.538, "formation_energy_eV_per_atom": -3.158, "structure_is_by_analogy": true}, {"formula": "SmBO3", "space_group": "C2/c", "share_of_atoms": 0.278, "formation_energy_eV_per_atom": -3.336, "structure_is_by_analogy": true}, {"formula": "Yb3O4", "space_group": "Pnma", "share_of_atoms": 0.157, "formation_energy_eV_per_atom": -3.452, "structure_is_from": "the Materials Project"}, {"formula": "YbB4", "space_group": "P4/mbm", "share_of_atoms": 0.027, "formation_energy_eV_per_atom": -0.585, "structure_is_from": "the Materials Project"}], "energy_above_that_mixture_meV_per_atom": 49}, "structure": {"cell": {"a": 8.087, "b": 16.012, "c": 3.613, "beta": 101.5}, "sites": [["Sm", "2a", 0.0014, 0, 0.0018], ["Yb", "4b", 0.1424, 0.3887, 0.3283], ["Yb", "4b", 0.2624, 0.1822, 0.6536], ["B", "2a", 0.378, 0, 0.7004], ["B", "4b", 0.4496, 0.3051, 0.0862], ["O", "2a", 0.2041, 0, 0.6053], ["O", "2a", 0.8237, 0, 0.4209], ["O", "4b", 0.0881, 0.144, 0.0772], ["O", "4b", 0.2919, 0.327, 0.8863], ["O", "4b", 0.4639, 0.075, 0.7494], ["O", "4b", 0.4693, 0.2318, 0.2884]], "relaxed_in": "r²SCAN", "before_relaxation": {"source": "a guess, made by putting other elements into another crystal's structure, and relaxing or resizing it with learned potentials", "space_group": "Cm", "cell": {"a": 8.165, "b": 16.149, "c": 3.603, "beta": 101.29}, "sites": [["Sm", "2a", 0, 0, 0], ["Yb", "4b", 0.1417, 0.3872, 0.3285], ["Yb", "4b", 0.2647, 0.1818, 0.6566], ["B", "2a", 0.3762, 0, 0.7035], ["B", "4b", 0.4503, 0.3053, 0.0804], ["O", "2a", 0.2026, 0, 0.6052], ["O", "2a", 0.8253, 0, 0.4199], ["O", "4b", 0.089, 0.1436, 0.0809], ["O", "4b", 0.2942, 0.3289, 0.8831], ["O", "4b", 0.4618, 0.0747, 0.752], ["O", "4b", 0.4668, 0.2306, 0.2731]]}}, "notes_on_the_results": {"notes": ["DFT reaches this structure both by itself and after a learned potential has taken the relaxation's first steps. No distortion of lower symmetry was looked for, except any that an order of spins or orbitals brings, so the crystal may be unstable against one.", "With a gap as narrow as this crystal's, r²SCAN can put the wrong valley lowest, as it does in Ge.", "Through its 6 O, Sm shares edges with 2 Sm, and corners with 8 Yb and 4 B. Through its 6 O, Yb1 shares edges with 5 Yb, and corners with 2 Sm, 2 Yb (Yb–O–Yb 102 to 126°) and 5 B. Through its 7 O, Yb2 shares edges with 5 Yb and 2 B, and corners with 2 Sm, 5 Yb and 3 B. Through its 3 O, B1 shares corners with 2 Sm and 6 Yb. Through its 3 O, B2 shares edges with 2 Yb, and corners with 1 Sm and 5 Yb.", "The formation energy is relative to rhombohedral Sm, fcc Yb, α-rhombohedral B and O₂ molecules.", "The relaxed crystal is itself among the listed phases, one built by analogy with a form of Ca₄SmB₃O₁₀.", "Holding 4f in the core leaves false steps in formation energy from one lanthanide to the next. In our tests against measurement, and relative to La₂O₃, the sesquioxides in plain r²SCAN are bound too weakly by 0.4 eV for each Pr, 0.25 for Nd and 0.1 for Sm, and too strongly by up to 0.1 for Tb to Er and 0.2 for Tm. Gd's and Lu's, with 4f in the valence, are 0.15 and 0.2 too weak on that scale. The steps are smaller in alloys. The energy above the hull mostly cancels these steps. r²SCAN binds trivalent Yb too weakly, by about 0.6 eV for each Yb atom beyond its usual error, and divalent YbCl₂ by 0.4, in our tests against measurement. A frozen 4f shell overstates the lanthanides' contraction.", "No lower state came from starting with parallel spins.", "The band gap is direct, at Γ. The valence bands are as high at a point near k = (0.37, 0, −0.02), to within 0.01 eV. r²SCAN puts ytterbium's filled 4f states too high, so the real gap may be much wider than r²SCAN's. Here k is in the reciprocal axes of the conventional cell.", "In VASP's r²SCAN, any gap with spin–orbit coupling is at most 0.02 eV."]}, "run_times": {"relaxation_and_ground_state": ["The learned potential PET-OMat, first guess at the structure, which DFT may not use (18 atoms): 26 s on 4 vCPUs (Intel Xeon).", "Our DFT code, r²SCAN single point, 3 runs (18 atoms): from 34 s (81 k-points, light settings) to 66 s (54 k-points, spin-polarised) on 4 vCPUs (Intel Xeon), summing to 2.5 min.", "Our DFT code, r²SCAN single point, 3 runs (18 atoms): from 10 s (81 k-points, spin-polarised, light settings) to 75 s (400 k-points) on 16 vCPUs (Intel Xeon), summing to 1.9 min.", "Our DFT code, r²SCAN relaxation, 4 runs (18 atoms): from 21 s (81 k-points, 5 steps) to 2.8 min (192 k-points, spin-polarised, 10 steps) on 16 vCPUs, summing to 4.5 min.", "Our DFT code, r²SCAN single point with band energies, 2 runs (18 atoms, 225 k-points): 36 s (bands at 16 k-points) and 63 s (bands at 275 k-points) on 16 vCPUs (Intel Xeon)."]}}